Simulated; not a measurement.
{"formula": "SrCd2Sb2", "space_group": "P-3m1", "property": "the band gap in LAK, TASK, mTASK or HLE17, semilocal stand-ins for a hybrid", "method": {"name": "a meta-GGA made for gaps, starting from the crystal as relaxed in r²SCAN+rVV10", "program": "VASP 6.6.1", "settings": {"functional": "mTASK"}, "run_in": "mTASK", "in_general": "Each meta-GGA is self-consistent on the ground state's structure and magnetic order, without spin–orbit coupling. Against measured gaps, our mean signed errors for s–p semiconductors and for insulators over 4.5 eV were: TASK +0.1 and −0.5 eV, mTASK +0.4 and +0.5, LAK −0.2 and −2.4, HLE17 −0.3 and −1.7, and r²SCAN −0.6 and −2.5. All were low for oxides with empty d shells, and TASK averaged −0.7 in oxides and fluorides. VASP gives the levels, and our own scripts find the band edges. Any check in GPAW calls Libxc through a wrapper of our own for LAK and HLE17, and makes some of its PAW files afresh."}, "structure": {"cell": {"a": 4.723, "c": 7.816}, "sites": [["Sr", "1a", 0, 0, 0], ["Cd", "2d", "1/3", "2/3", 0.3691], ["Sb", "2d", "1/3", "2/3", 0.7496]], "relaxed_in": "r²SCAN+rVV10", "starting_structure": "a measured one from the Crystallography Open Database"}, "values": {"band_gap_in_mTASK_in_eV": 0.76, "excess_of_the_least_direct_gap_over_the_band_gap_in_mTASK_in_eV": 0.01}, "notes_on_the_results": {"notes": ["Band gap in mTASK, by VASP, on the structure that r²SCAN+rVV10 gave: 0.76 eV, indirect, from Γ to a point near k = (0, 0, 0.14). At their nearest, the two edges' k-points lie 0.11 Å⁻¹ apart. The least direct gap is 0.78 eV, at Γ. Here k is in the reciprocal axes of the conventional cell.", "Band gap in r²SCAN+rVV10 itself, by our DFT code in the ground state: 0.38 eV, indirect, from Γ to a point near k = (0, 0, 0.18)."]}, "run_times": {"this_calculation": ["VASP, mTASK ground state and band-edge search (5 atoms, 144 k-points): 3.8 min on 16 vCPUs (AMD EPYC)."]}}